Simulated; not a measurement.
{"formula": "CaPO3", "space_group": "P2_1/c", "property": "band gap", "method": {"name": "HSE06, without phonons or spin–orbit coupling, but for the values that name the coupling", "program": "dft"}, "notes": ["HSE06's band edges were sought on its k-mesh, at points where the ground state's bands lie at or near their edges, and where its own levels pointed to a narrower gap. So a place that symmetry doesn't fix is usually taken from those bands, and is only rough.", "Coordinates of k are in the reciprocal axes of the conventional cell."], "values": {"band_gap_eV": 6.96, "gap_type": "indirect", "valence_top_at": "zone-boundary point k = (0.5, 0, 0)", "conduction_bottom_at": "near k = (0.11, 0, 0.12)", "least_direct_gap_eV": 7.04, "least_direct_gap_at": "Γ", "band_gap_with_spin_orbit_eV": 6.96}, "structure": {"cell": {"a": 5.927, "b": 5.381, "c": 10.55, "beta": 114.09}, "sites": [["Ca", "4e", 0.2104, 0.0534, 0.1851], ["P", "4e", 0.3378, 0.5775, 0.417], ["O", "4e", 0.1836, 0.6944, 0.4877], ["O", "4e", 0.1801, 0.1284, 0.8204], ["O", "4e", 0.443, 0.7523, 0.3398]], "relaxed_in": "r²SCAN", "starting_structure": "a calculated one from the Alexandria database"}, "ground_state": {"method": "r²SCAN", "program": "dft", "energy_above_hull_meV_per_atom": 107, "band_gap_eV": 6.02, "magnetic_order": "none"}, "notes_on_the_results": {"notes": ["Spin–orbit coupling doesn't change the gap in r²SCAN on this structure, and so is taken not to change HSE06's."], "on_the_method": {"known_error": "In our tests on 19 crystals other than halides to which it gave over 6 eV, HSE06 missed the measured gap, mostly an edge of absorption, by 0.65 eV on average, and was usually too narrow."}}, "run_times": {"this_property": ["HSE06 single point with band energies (20 atoms, 18 k-points, bands at 9 k-points): 13 s on 16 vCPUs (AMD EPYC).", "r²SCAN+SOC single point with band energies (20 atoms, 36 k-points, with a search for the band edges over many further k-points): 15 s on 16 vCPUs (AMD EPYC).", "Together these used 7.5 vCPU-minutes.", "Of these, the runs added for a study of the band edges with spin–orbit coupling (methods run: r²SCAN+SOC) used 4.0 vCPU-minutes.", "A calculation may also rest on runs that weren't added for it."]}}